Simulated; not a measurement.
{"formula": "Sr2MnMoO6", "space_group": "I4/m", "property": "band gap", "method": {"name": "HSE06, without phonons or spin–orbit coupling", "program": "dft", "known_error": "In our tests on 44 magnetic insulators of 3d metals, HSE06 missed the measured gap, mostly an edge of absorption, by 0.7 eV on average, and was usually too wide."}, "notes": ["Those differ slightly, which adds to the error of any difference between the runs, and can by itself fail a check.", "Whether the gap is direct is judged in the zone of the magnetic cell, which is twice as large as the crystal's primitive cell and folds its bands.", "An atomic sphere holds only a third to three quarters of a 4d or 5d ion's spin.", "The remaining notes are on the crystal's structure and ground state.", "The gap in r²SCAN+U may be too narrow, but a U on Mo or W can also open a gap in a crystal that is really a metal.", "r²SCAN+U can choose the wrong magnetic order, or give one to a crystal that really has none."], "caution": "Some of these results are doubtful; see the notes after them.", "structure": {"cell": {"a": 5.489, "c": 8.206}, "sites": [["Sr", "4d", 0, 0.5, 0.25], ["Mn", "2a", 0, 0, 0], ["Mo", "2b", 0, 0, 0.5], ["O", "4e", 0, 0, 0.2695], ["O", "8h", 0.2008, 0.2904, 0]], "relaxed_in": "r²SCAN+U (U = 1.7 eV on Mn and 2.7 eV on Mo)", "starting_structure": "a calculated one from the Materials Project"}, "values": {"band_gap_eV": 1.46, "gap_type": "indirect", "least_direct_gap_eV": 1.51, "sizes_of_the_largest_moments_within_atomic_spheres_μB": {"Mn": 3.34, "Mo": 0.48}}, "measured": ["Measured on Sr2MnMoO6 (P21/c): ordered moment 4.17 μB (for Mn, 1.8 K, neutron powder diffraction)."], "ground_state": {"method": "r²SCAN+U", "program": "dft", "energy_above_hull_meV_per_atom": 21, "band_gap_eV": 0.76, "magnetic_order": "antiferromagnetic"}, "notes_on_the_results": {"notes": ["HSE06's state is the lower of two that were found with the d or f orbitals filled differently, by 1 meV per atom.", "HSE06 can hold up moments and open a false gap in a compound of a 4d or 5d metal that is really a metal, as many ruthenates and molybdates are.", "The remaining notes are on the crystal's structure and ground state.", "Started from a learned potential's guess instead, DFT relaxes the crystal into another form, with space group I4/m and 12.82 Å³ per atom, which is 17 meV per atom lower.", "The crystal lies 21 meV per atom above another structure of this formula, a measured one (COD 1532956) in space group P2_1/c."]}, "run_times": {"this_property": ["HSE06 single point with band energies (20 atoms, 32 k-points, bands at 3 k-points, spin-polarised): 70 s on 16 vCPUs (AMD EPYC).", "PBEsol+U single point, 2 runs (20 atoms, 12 k-points, spin-polarised): 5 to 10 s each on 4 vCPUs (AMD EPYC).", "PBEsol+U search for the lowest filling of the orbitals (20 atoms, 12 k-points, spin-polarised, light settings): 45 s on 4 vCPUs (AMD EPYC).", "HSE06 single point with band energies (20 atoms, 32 k-points, bands at 3 k-points, spin-polarised): 3.4 min on 16 vCPUs (AMD EPYC).", "Together these used 77 vCPU-minutes."]}}